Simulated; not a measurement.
{"formula": "Bi2InSe4Cl", "space_group": "C2/m", "property": "effective masses", "method": {"name": "r²SCAN+rVV10 without spin–orbit coupling or phonons, as the bare bands' conductivity masses, averaged over each edge's carriers at 300 K", "program": "The DFT code and BoltzTraP2 26.3.1", "known_error": "Without spin–orbit coupling, masses in compounds of Tl, Pb, Bi, Po or At can be far off, and in our tests on two lead chalcogenides were about four times the measured ones or more."}, "notes": ["A carrier's mass is the harmonic mean over directions.", "The distance to the next band is the least at one k-point, among the states within 0.1 eV of the edge.", "Spin–orbit coupling on its heavy atoms can change the masses markedly.", "Coordinates of k are in the reciprocal axes of the conventional cell.", "The remaining notes are on the crystal's structure and ground state.", "Without spin–orbit coupling, the gap in r²SCAN+rVV10 of a compound of Pb, Bi or Po can be far wider than the real one, as it is in PbTe and Bi₂Te₃.", "With spin–orbit coupling a gap in r²SCAN+rVV10 is usually too narrow, so it needn't be nearer the real one than the gap without."], "structure": {"cell": {"a": 12.872, "b": 4.047, "c": 8.981, "beta": 116.57}, "sites": [["Bi", "4i", 0.201, 0, 0.728], ["In", "2a", 0, 0, 0], ["Se", "4i", 0.1649, 0, 0.3182], ["Se", "4i", 0.3758, 0, 0.0598], ["Cl", "2d", 0, 0.5, 0.5]], "relaxed_in": "r²SCAN+rVV10", "starting_structure": "a calculated one, made by putting other elements into a structure from the Materials Project or the Crystallography Open Database and relaxing it with the learned potential PET-OMat"}, "values": {"electron_mass_mₑ": 0.24, "electron_masses_by_direction_mₑ": {"along b": 0.17, "at 11° from the normal to the ab plane": 0.27, "at 11° from a": 0.38}, "electron_density_of_states_mass_mₑ": 0.4, "effective_density_of_conduction_states_at_300_K_per_cm3": 6.2e+18, "conduction_bottom_at": "near k = (0.39, 0, −0.41)", "distance_to_the_next_conduction_band_eV": 0.77, "hole_mass_mₑ": 0.54, "hole_masses_by_direction_mₑ": {"at 11° from a": 0.38, "along b": 0.47, "at 11° from the normal to the ab plane": 1.2}, "hole_density_of_states_mass_mₑ": 2.5, "effective_density_of_valence_states_at_300_K_per_cm3": 9.8e+19, "valence_top_at": "near k = (0.12, 0.23, 0.43)", "distance_to_the_next_valence_band_eV": 0.0}, "ground_state": {"method": "r²SCAN+rVV10", "program": "dft", "energy_above_hull_meV_per_atom": 3, "magnetic_order": "none"}, "run_times": {"this_property": ["r²SCAN+rVV10 single point with band energies, 2 runs (8 atoms, 48 k-points): 15 s (bands at 2 k-points) and 50 s (bands at 72 k-points) on 4 vCPUs (Intel Xeon).", "r²SCAN+rVV10 single point with band energies, 4 runs (8 atoms, 48 k-points): from 7 s (bands at 285 k-points) to 30 s (bands at 258 k-points) on 16 vCPUs, summing to 55 s.", "BoltzTraP2, band interpolation and Boltzmann transport (8 atoms, 4 bands, 575 irreducible k-points): 6 s on 4 vCPUs (AMD EPYC).", "Together these used 19 vCPU-minutes."]}}